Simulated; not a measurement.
{"formula": "ScNi4In", "space_group": "F-43m", "property": "Bader charges", "method": {"name": "r²SCAN, with Bader's analysis of the density", "program": "our DFT code", "known_error": "In our tests on over 100 crystals, our DFT code's and VASP's mean charges of an element differed by 0.01 e in the median, and by about 0.3 e at most, in perchlorates, where our DFT code's match a calculation with all the electrons."}, "notes": ["A Bader charge is not an oxidation state: in a salt it's usually smaller, and in an alloy it also counts how the atoms share the space.", "Our own script averages the atoms' charges, and gives any maximum of the density on a bond between two like atoms of a non-metal or metalloid to those atoms.", "Electrons between the atoms, as in an electride, count as an atom's unless the density has a maximum there."], "values": {"mean_charges_e": {"Sc": 1.56, "Ni": -0.46, "In": 0.28}, "mean_basin_volumes_Å3": {"Sc": 10.3, "Ni": 13.1, "In": 17.0}}, "structure": {"cell": {"a": 6.834}, "sites": [["Sc", "4a", 0, 0, 0], ["Ni", "16e", 0.6246, 0.6246, 0.6246], ["In", "4c", 0.25, 0.25, 0.25]], "relaxed_in": "r²SCAN", "starting_structure": "a calculated one from the Materials Project"}, "ground_state": {"method": "r²SCAN", "program": "our DFT code", "energy_above_hull_meV_per_atom": 0, "magnetic_order": "none"}, "run_times": {"this_property": ["Our DFT code, r²SCAN single point with Bader charges (6 atoms, 10×10×10 k-mesh): 15 s on 4 vCPUs (AMD EPYC)."]}}